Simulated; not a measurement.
{"formula": "LaAu(CO3)2", "space_group": "C2/c", "property": "band gap under pressure", "method": {"name": "r²SCAN, from cells of slightly less and more volume with the shape and atoms relaxed, at 0 K", "program": "dft", "known_error": "In our tests of r²SCAN on nine mostly stiff crystals without moments, the gap's dE/d ln V was on average 1.0 eV from the measured one and its dE/dP 7 meV per GPa, though a soft crystal's error per GPa can be many times that."}, "notes": ["The slopes leave out spin–orbit coupling, which can change them.", "The remaining notes are on the crystal's structure and ground state.", "In our tests on compounds of Rh, Ir, Pd, Pt or Au with oxygen or a halogen, the gap in r²SCAN was typically 30 to 50% narrower than HSE06's, which may itself be too wide.", "With spin–orbit coupling a gap in r²SCAN is usually too narrow, so it needn't be nearer the real one than the gap without."], "caution": "Some of these results are doubtful; see the notes after them.", "structure": {"cell": {"a": 9.75, "b": 9.218, "c": 7.805, "beta": 124.48}, "sites": [["La", "4e", 0, 0.0831, 0.25], ["Au", "4e", 0, 0.5907, 0.25], ["C", "8f", 0.24, 0.3646, 0.205], ["O", "8f", 0.1239, 0.0923, 0.6278], ["O", "8f", 0.1446, 0.2748, 0.2062], ["O", "8f", 0.2141, 0.4241, 0.0366]], "relaxed_in": "r²SCAN", "starting_structure": "a calculated one from the Alexandria database"}, "values": {"gap_slope_with_pressure_meV_per_GPa": null, "gap_slope_with_log_volume_eV": null, "least_direct_gap_slope_with_log_volume_eV": null, "hydrostatic_bulk_modulus_GPa": 66.8}, "ground_state": {"method": "r²SCAN", "program": "dft", "energy_above_hull_meV_per_atom": 64, "band_gap_eV": 4.22, "band_gap_with_spin_orbit_eV": 4.02, "magnetic_order": "none"}, "notes_on_the_results": {"notes": ["With 2% less and more volume (steps of 0.02 in ln V), and the shape and atoms relaxed, the pressure changes by +1.31 and −1.36 GPa, which is a bulk modulus of 66.8 GPa. Each 1% of volume changes a by −0.35%, b by 1.09% and c by 0.23%, and the angles too.", "The r²SCAN gap changes by +2 meV when squeezed and by −14 meV when stretched. Those make no single slope. The squeezed side alone gives a dE/d ln V of −0.10 eV and the stretched side −0.70, and neither counts as a result.", "The least direct gap changes by +3 meV when squeezed and by −20 meV when stretched. Those make no single slope. The squeezed side alone gives a dE/d ln V of −0.15 eV and the stretched side −0.98, and neither counts as a result."]}, "run_times": {"this_property": ["r²SCAN relaxation in a fixed cell, 9 runs (20 atoms, 128 k-points): from 10 s (1 step) to 36 s (6 steps) on 16 vCPUs (Intel Xeon), summing to 3.9 min.", "r²SCAN single point with band energies, 3 runs (20 atoms, 32 k-points): from 10 s (bands at 58 k-points) to 12 s (bands at 48 k-points) on 16 vCPUs (Intel Xeon), summing to 34 s.", "Together these used 72 vCPU-minutes."]}}